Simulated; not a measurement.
{"formula": "Ti6CoSn2", "space_group": "P-62m", "property": "plasma frequency and Fermi velocity", "method": {"name": "r²SCAN", "program": "The DFT code and BoltzTraP2 26.3.1", "known_error": "In our tests on 28 metals, its plasma frequencies missed the measured ones by 13% in the median and were mostly too high, most of all in the magnets Fe and FeSn, at 1.7 and 2.6 times the measured."}, "notes": ["BoltzTraP2 interpolated the bands from 2226 irreducible k-points. The sums over the Fermi surface are at 300 K, without spin–orbit coupling, averaged over magnetic domains. The plasma frequency is Drude's, unscreened. All electrons are taken to have one mean free path λ, which isn't calculated. Correlations that make electrons heavier are left out.", "These are the figures of the magnetic order that is given, and can change much with that order.", "The remaining notes are on the crystal's structure and ground state.", "r²SCAN puts the magnetic metals Cr, Fe and Co too low in energy beside many of their compounds, so one that has been made can seem unstable, most of all where that element is among its competing phases.", "r²SCAN can give a metal moments that are too large, or that the real one lacks, and can choose the wrong order."], "values": {"plasma_frequency_eV": 1.92, "rms_fermi_velocity_1e5_m_per_s": 2.23, "resistivity_times_mean_free_path_1e-16_ohm_m2": 34.9, "lowest_plasma_frequency_eV": 0.93, "highest_plasma_frequency_eV": 3.06, "resistivity_times_mean_free_path_along_best_axis_1e-16_ohm_m2": 16.1, "resistivity_times_mean_free_path_along_worst_axis_1e-16_ohm_m2": 83.8}, "structure": {"cell": {"a": 7.526, "c": 3.211}, "sites": [["Ti", "3f", 0.3809, 0, 0], ["Ti", "3g", 0.7609, 0, 0.5], ["Co", "1a", 0, 0, 0], ["Sn", "2d", "1/3", "2/3", 0.5]], "relaxed_in": "r²SCAN", "starting_structure": "a calculated one from the Open Quantum Materials Database"}, "ground_state": {"method": "r²SCAN", "program": "dft", "energy_above_hull_meV_per_atom": 36, "magnetic_order": "antiferromagnetic"}, "notes_on_the_results": {"notes": ["The plasma frequency is 0.93 eV in the ab plane and 3.06 along c, with a root mean square of 1.92. On their own k-mesh, these sums have 0.50 states per eV and atom at the Fermi level.", "The resistivity times λ is 83.8 × 10⁻¹⁶ Ω m² in the ab plane and 16.1 along c, with a harmonic mean of 34.9."]}, "run_times": {"this_property": ["r²SCAN single point with band energies, 14 runs (18 atoms, 300 k-points, spin-polarised): from 1.8 min (bands at 48 k-points) to 4.3 min (bands at 445 k-points) on 16 vCPUs (AMD EPYC), summing to 48 min.", "BoltzTraP2, band interpolation and Boltzmann transport, 5 runs (18 atoms, 24 bands): from 8 s (308 irreducible k-points) to 44 s (2,226 irreducible k-points) on 4 vCPUs (AMD EPYC), summing to 83 s.", "Together these used 13 vCPU-hours."]}}